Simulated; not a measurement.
{"formula": "Sr3RhAu2", "space_group": "Pnma", "property": "electric field gradients and quadrupole couplings", "method": {"name": "r²SCAN", "program": "dft", "known_error": "These runs use's own PAW data, which differ from the ground state's."}, "notes": ["The gradients are for atoms at rest. Vzz is the tensor's principal value of largest size. A coupling is the size of eQVzz/h, for the isotope's tabulated quadrupole moment Q (Stone, IAEA, INDC(NDS)-0833, 2021). A site's number counts its element's sites in the structure's order.", "Spin–orbit coupling is left out, which can move the gradients at and beside Au. In our tests it moved some heavy elements' by next to nothing, and Bi's in Bi₂Se₃ by over half."], "caution": "Some of these results are doubtful; see the notes after them.", "values": {"sites": {"Sr1": {"Vzz_1e21_V_per_m2": -3.41, "asymmetry": 0.81, "isotope": "87Sr", "quadrupole_coupling_size_MHz": 25.1, "highest_NQR_line_MHz": 3.96}, "Sr2": {"Vzz_1e21_V_per_m2": -4.73, "asymmetry": 0.99, "isotope": "87Sr", "quadrupole_coupling_size_MHz": 34.9, "highest_NQR_line_MHz": 5.33}, "Sr3": {"Vzz_1e21_V_per_m2": 6.48, "asymmetry": 0.49, "isotope": "87Sr", "quadrupole_coupling_size_MHz": 47.8, "highest_NQR_line_MHz": 7.81}, "Rh": {"Vzz_1e21_V_per_m2": 5.11, "asymmetry": 0.13}, "Au1": {"Vzz_1e21_V_per_m2": -26.4, "asymmetry": 0.08, "Vzz_axis": "towards a neighbouring Rh", "isotope": "197Au", "quadrupole_coupling_size_MHz": 349, "highest_NQR_line_MHz": 175}, "Au2": {"Vzz_1e21_V_per_m2": 23.2, "asymmetry": 0.62, "Vzz_axis": "at 90° to its shortest bond (to Rh)", "isotope": "197Au", "quadrupole_coupling_size_MHz": 306, "highest_NQR_line_MHz": 163}}}, "structure": {"cell": {"a": 12.448, "b": 4.466, "c": 12.42}, "sites": [["Sr", "4c", 0.0485, 0.25, 0.1274], ["Sr", "4c", 0.2256, 0.25, 0.7942], ["Sr", "4c", 0.385, 0.25, 0.0516], ["Rh", "4c", 0.128, 0.25, 0.3704], ["Au", "4c", 0.3062, 0.25, 0.4933], ["Au", "4c", 0.4867, 0.25, 0.8102]], "relaxed_in": "r²SCAN", "starting_structure": "a calculated one from the Alexandria database"}, "ground_state": {"method": "r²SCAN", "program": "dft", "energy_above_hull_meV_per_atom": 18, "magnetic_order": "none"}, "notes_on_the_results": {"notes": ["By Löwdin's projections in the DFT code, Au1's d orbitals hold 9.70 electrons, and dxy + dx²−y² − (dxz + dyz)/2 − dz² is +0.03, with z along the axis of Vzz; Au2's d orbitals hold 9.67 electrons, and dxy + dx²−y² − (dxz + dyz)/2 − dz² is −0.02, with z along the axis of Vzz. These counts move charge from anions to cations, so they compare only between sites with like neighbours, and to about 0.03 electron. A positive imbalance makes Vzz more positive, but uneven p orbitals, which aren't counted, often outweigh it.", "The gradient at Au1 and Au2 is less sure than the known error says. Those of linear gold(I) were 11 to 38% too small, and those of square-planar gold(III) up to 1.9 mm/s off, most of all where the measured one is near zero.", "At Sr1, Sr2, Sr3 and Rh, a coarser mesh of k-points may change the gradient by up to a quarter, or by 0.04 × 10²¹ V/m² where it is small.", "Where the asymmetry is near 1, Vzz's sign and axis say little."]}, "run_times": {"this_property": ["r²SCAN single point with electric field gradients (24 atoms, 288 k-points): 39 s on 16 vCPUs (Intel Xeon).", "r²SCAN single point with electric field gradients on a coarser k-mesh as a check (24 atoms, 126 k-points): 82 s on 4 vCPUs (Intel Xeon).", "r²SCAN single point (24 atoms, 126 k-points): 91 s on 16 vCPUs (Intel Xeon).", "Together these used 40 vCPU-minutes."]}}